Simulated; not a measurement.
{"formula": "MgTiIn2", "space_group": "P4/mmm", "property": "electric field gradients and quadrupole couplings", "method": {"name": "r²SCAN", "program": "dft", "known_error": "In our tests on 74 crystals, none a known magnet or with a U, 83 quadrupole couplings lay typically 10% from the measured ones, but small ones can be far off, and in four salts with nearly degenerate d orbitals Fe's Mössbauer splittings were mostly 1.6 to 3 times too large."}, "notes": ["The gradients are for atoms at rest. Vzz is the tensor's principal value of largest size. A coupling is the size of eQVzz/h, for the isotope's tabulated quadrupole moment Q (Stone, IAEA, INDC(NDS)-0833, 2021).", "Spin–orbit coupling is left out, which can move the gradients at and beside In. In our tests it moved some heavy elements' by next to nothing, and Bi's in Bi₂Se₃ by over half.", "The gradients are those of the magnetic state, whose order, uneven filling of the orbitals or slight distortion can give a site a gradient or an asymmetry that the structure's symmetry forbids. Where it makes a site's atoms differ, the largest is given. An NQR line leaves out the hyperfine field of that order, which would split it.", "The remaining notes are on the crystal's structure and ground state.", "r²SCAN can give a metal moments that are too large, or that the real one lacks, and can choose the wrong order."], "caution": "Some of these results are doubtful; see the notes after them.", "values": {"sites": {"Mg": {"Vzz_1e21_V_per_m2": -0.09, "asymmetry": 0.99, "isotope": "25Mg", "quadrupole_coupling_size_MHz": 0.439, "highest_NQR_line_MHz": 0.116}, "Ti": {"Vzz_1e21_V_per_m2": -2.54, "asymmetry": 0.39, "isotope": "49Ti", "quadrupole_coupling_size_MHz": 15.2, "highest_NQR_line_MHz": 3.2}, "In": {"Vzz_1e21_V_per_m2": -8.86, "asymmetry": 0.12, "Vzz_axis": "along c", "isotope": "115In", "quadrupole_coupling_size_MHz": 165, "highest_NQR_line_MHz": 27.5}}}, "structure": {"cell": {"a": 3.058, "c": 8.869}, "sites": [["Mg", "1a", 0, 0, 0], ["Ti", "1b", 0, 0, 0.5], ["In", "2h", 0.5, 0.5, 0.2604]], "relaxed_in": "r²SCAN", "starting_structure": "a calculated one from the Alexandria database"}, "ground_state": {"method": "r²SCAN", "program": "dft", "energy_above_hull_meV_per_atom": 67, "magnetic_order": "antiferromagnetic"}, "notes_on_the_results": {"notes": ["By Löwdin's projections, In's p orbital along the axis of Vzz holds 1.13 electrons, and the two across it 0.79 each on average. These counts move charge from anions to cations, so they compare only between sites with like neighbours, and to about 0.03 electron. In our tests such counts followed large changes of a gradient, but not always those of about 10%.", "At Mg and Ti, a coarser mesh of k-points may change the gradient by up to a quarter, or by 0.04 × 10²¹ V/m² where it is small.", "Where the asymmetry is near 1, Vzz's sign and axis say little.", "The remaining notes are on the crystal's structure and ground state.", "The crystal lies 67 meV per atom above another structure of this formula, one from Alexandria in space group P4/mmm too but with its atoms arranged differently."]}, "run_times": {"this_property": ["r²SCAN single point with electric field gradients, 2 runs (8 atoms, spin-polarised): 1.9 min (1,188 k-points) and 3.6 min (2,400 k-points) on 16 vCPUs (Intel Xeon).", "r²SCAN single point (8 atoms, 528 k-points, spin-polarised): 48 s on 16 vCPUs (Intel Xeon).", "Together these used 1.7 vCPU-hours."]}}